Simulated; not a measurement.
{"formula": "Eu2HI2F", "space_group": "P-4m2", "property": "effective masses", "method": {"name": "r²SCAN+rVV10 without spin–orbit coupling or phonons, as the bare bands' conductivity masses, averaged over each edge's carriers at 300 K", "program": "The DFT code and BoltzTraP2 26.3.1", "known_error": "We have no test on magnets or on bands as narrow as its holes', whose masses depend strongly on the functional, and whose real carriers often hop as small polarons."}, "notes": ["A carrier's mass is the harmonic mean over directions.", "The distance to the next band is the least at one k-point, among the states within 0.1 eV of the edge.", "A density-of-states mass is that of one band with both spins which would hold as many carriers.", "Spin–orbit coupling on its heavy atoms can change the masses markedly.", "The moments are held in their order, which a real crystal may have lost at 300 K. Another order, even of nearly the same energy, can halve or double a heavy mass.", "Values are capped at 50 mₑ. A heavier mass is only rough, and the interpolation's noise can make it far too light.", "r²SCAN+rVV10 puts europium's filled 4f states too high, so the holes here may be theirs where a real crystal's aren't.", "Coordinates of k are in the reciprocal axes of the conventional cell.", "The remaining notes are on the crystal's structure and ground state.", "r²SCAN can make the volume of a compound of divalent Eu 5% too small.", "r²SCAN puts europium's filled 4f states too high, so the real gap may be much wider than r²SCAN's.", "With spin–orbit coupling a gap in r²SCAN+rVV10 is usually too narrow, so it needn't be nearer the real one than the gap without.", "r²SCAN+rVV10 can choose the wrong magnetic order, or give one to a crystal that really has none."], "caution": "Some of these results are doubtful; see the notes after them.", "values": {"electron_mass_mₑ": 1.1, "electron_masses_by_direction_mₑ": {"in the ab plane": 1.0, "along c": 1.3}, "electron_density_of_states_mass_mₑ": 0.67, "effective_density_of_conduction_states_at_300_K_per_cm3": 1.4e+19, "conduction_bottom_at": "Γ", "distance_to_the_next_conduction_band_of_its_spin_eV": 0.63, "distance_to_the_conduction_bottom_of_the_other_spin_eV": 0.52, "hole_mass_mₑ": "over 50", "hole_masses_by_direction_mₑ": {"in the ab plane": "over 50", "along c": "over 50"}, "hole_density_of_states_mass_mₑ": "over 50", "valence_top_at": "near k = (0.49, 0.16, 0.5)", "distance_to_the_next_valence_band_of_its_spin_eV": 0.0, "distance_to_the_valence_top_of_the_other_spin_eV": 2.78}, "structure": {"cell": {"a": 4.209, "c": 8.542}, "sites": [["Eu", "2g", 0, 0.5, 0.152], ["H", "1a", 0, 0, 0], ["I", "2g", 0, 0.5, 0.6698], ["F", "1b", 0.5, 0.5, 0]], "relaxed_in": "r²SCAN+rVV10", "starting_structure": "a calculated one from the Open Quantum Materials Database"}, "ground_state": {"method": "r²SCAN+rVV10", "program": "dft", "energy_above_hull_meV_per_atom": 2, "magnetic_order": "ferromagnetic"}, "notes_on_the_results": {"notes": ["Holes, whose edge lies at a point near k = (0.49, 0.16, 0.5): 140 mₑ in the ab plane and 510 along c, with a harmonic mean of 180. Their density-of-states mass, that of one band with both spins which would hold as many carriers as all their valleys do, is 55 mₑ. At the edge's own wavevector, the next band of its spin lies 0.02 eV lower. Among the states within 0.1 eV of the edge, that vertical distance falls to zero. The other spin's edge lies about 2.78 eV lower.", "HSE06 puts the valence top at X, so the holes' masses may differ from these.", "The gap of these bands, 1.04 eV, is well under HSE06's, 2.96, so their edges may be other states than the real ones, or have other shapes."]}, "run_times": {"this_property": ["r²SCAN+rVV10 single point with band energies, 5 runs (6 atoms, 512 k-points, spin-polarised): from 9 s (bands at 103 k-points) to 60 s (bands at 172 k-points) on 16 vCPUs, summing to 3.0 min.", "r²SCAN+rVV10 single point with band energies (6 atoms, 512 k-points, bands at 1 k-point, spin-polarised): 54 s on 4 vCPUs (Intel Xeon).", "BoltzTraP2, band interpolation and Boltzmann transport (6 atoms, 16 bands, 285 irreducible k-points): 13 s on 4 vCPUs (Intel Xeon).", "Together these used 52 vCPU-minutes."]}}